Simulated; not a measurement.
{"formula": "AgPdF4", "space_group": "C2/m", "property": "phonon spectrum", "method": {"name": "harmonic phonons by finite displacements in r²SCAN", "program": "Our DFT code for the forces and phonopy 4.13 for the interpolation, with our own scripts for the force constants and sums", "known_error": "In our tests of r²SCAN, 11 of 136 crystals with a measured structure had an imaginary mode, and in 7 crystals whose lowest mode was at 20i to 73i cm⁻¹, VASP's lay within 9 cm⁻¹ of it."}, "notes": ["The force constants are from frozen waves at 8 distinct wavevectors, on a superlattice that is at least 6 Å across. 3 further waves were calculated apart, and the interpolation doesn't use them.", "Its magnetic state has less symmetry than its space group, as has any distortion that comes with it, which can split modes, and where it makes two kinds of one named point, the softer is listed.", "The dispersion's lines are in the reciprocal axes of the conventional cell, and run from Γ up to the wave that doubles the primitive cell. A point with * is interpolated, which is least sure for the lowest branches, and can make a real mode imaginary. On a superlattice under 10 Å across, a low mode with * can be off by half or more, as one was in our test of HfVGe. The moments make some equivalent directions unlike. Each line is only one of those, and its indices don't say which. Here the interpolation may well make the lowest modes too soft. Without the LO–TO splitting, its longitudinal modes may be too low at ζ = 0, and any interpolated point is less sure.", "A negative frequency is an imaginary one.", "Wavevectors q are in the reciprocal axes of the conventional cell.", "The remaining notes are on the crystal's structure and ground state.", "r²SCAN can choose the wrong magnetic order, or give one to a crystal that really has none."], "caution": "Some of these results are doubtful; see the notes after them.", "structure": {"cell": {"a": 7.302, "b": 7.211, "c": 3.362, "beta": 91.05}, "sites": [["Ag", "2a", 0, 0, 0], ["Pd", "2d", 0, 0.5, 0.5], ["F", "4h", 0, 0.2284, 0.5], ["F", "4i", 0.324, 0, 0.0283]], "relaxed_in": "r²SCAN", "starting_structure": "a calculated one, made by putting other elements into a structure from the Materials Project or the Crystallography Open Database and relaxing it with the learned potential PET-OMat"}, "values": {"has_imaginary_modes": null, "highest_frequency_cm-1": 545, "optical_frequencies_at_gamma_cm-1": [23, 95, 128, 140, 141, 190, 202, 209, 237, 246, 312, 356, 445, 448, 523], "frequencies_at_zone_boundary_cm-1": {"q = (1, 0, 1/2)": [8, 77, 95, 97, 119, 124, 145, 179, 202, 221, 244, 265, 269, 315, 369, 449, 466, 503], "q = (1, 0, 0)": [24, 24, 38, 45, 99, 128, 133, 143, 174, 209, 216, 236, 253, 314, 361, 448, 452, 527], "q = (0, 0, 1/2)": [33, 91, 92, 108, 121, 122, 149, 186, 206, 206, 236, 264, 268, 312, 372, 449, 465, 500], "q = (1/2, 1/2, 0)": [48, 48, 53, 69, 94, 102, 120, 171, 193, 201, 204, 221, 246, 306, 375, 438, 458, 545], "q = (1/2, 1/2, 1/2)": [62, 69, 81, 96, 98, 112, 167, 205, 207, 210, 216, 246, 281, 319, 362, 430, 456, 529]}, "dispersion_cm-1": {"(ζ, 0, 0)": {"ζ = 0": [0, 0, 0, 23, 95, 128, 140, 141, 190, 202, 209, 237, 246, 312, 356, 445, 448, 523], "ζ = 1/4*": [-6, 13, 30, 43, 96, 120, 139, 141, 188, 201, 207, 237, 247, 308, 366, 433, 458, 524], "ζ = 1/2*": [12, 21, 39, 75, 97, 103, 137, 141, 182, 203, 207, 237, 249, 305, 376, 427, 464, 525], "ζ = 3/4*": [21, 24, 44, 56, 99, 118, 134, 142, 176, 206, 213, 237, 252, 309, 369, 436, 461, 526], "ζ = 1": [24, 24, 38, 45, 99, 128, 133, 143, 174, 209, 216, 236, 253, 314, 361, 448, 452, 527]}, "(0, ζ, 0)": {"ζ = 0": [0, 0, 0, 23, 95, 128, 140, 141, 190, 202, 209, 237, 246, 312, 356, 445, 448, 523], "ζ = 1/4*": [11, 21, 36, 58, 76, 128, 134, 158, 190, 201, 210, 232, 245, 312, 357, 445, 452, 533], "ζ = 1/2*": [19, 45, 48, 55, 93, 120, 127, 168, 195, 202, 210, 223, 246, 312, 358, 446, 458, 543], "ζ = 3/4*": [27, 31, 53, 62, 77, 127, 135, 152, 182, 206, 214, 231, 250, 313, 360, 448, 455, 536], "ζ = 1": [24, 24, 38, 45, 99, 128, 133, 143, 174, 209, 216, 236, 253, 314, 361, 448, 452, 527]}, "(0, 0, ζ)": {"ζ = 0": [0, 0, 0, 23, 95, 128, 140, 141, 190, 202, 209, 237, 246, 312, 356, 445, 448, 523], "ζ = 1/8*": [-26, 18, 46, 57, 112, 116, 125, 166, 191, 202, 227, 241, 243, 309, 356, 444, 452, 520], "ζ = 1/4*": [-5, 43, 69, 93, 101, 118, 151, 173, 202, 204, 229, 249, 271, 299, 357, 446, 458, 512], "ζ = 3/8*": [41, 60, 95, 107, 111, 114, 162, 178, 204, 211, 229, 260, 280, 301, 366, 448, 463, 504], "ζ = 1/2": [33, 91, 92, 108, 121, 122, 149, 186, 206, 206, 236, 264, 268, 312, 372, 449, 465, 500]}}, "density_of_states": {"bin_width_cm-1": 40, "percent_of_modes": [5, 12, 13, 9, 9, 15, 9, 6, 1, 4, 2, 9, 1, 4], "percent_imaginary": 0.6}, "mean_frequency_cm-1": null, "zero_point_energy_meV_per_atom": null, "vibrational_entropy_J_per_K_mol_atoms": null, "isochoric_heat_capacity_J_per_K_mol_atoms": null}, "ground_state": {"method": "r²SCAN", "program": "our DFT code", "energy_above_hull_meV_per_atom": 31, "magnetic_order": "antiferromagnetic"}, "notes_on_the_results": {"notes": ["No Born charges could be had, so the LO–TO splitting is left out near Γ, and the top of each band of modes may be too low. So may the highest frequency, and any gap between the bands may be too wide or not be real.", "It isn't settled whether any mode is imaginary. Although no mode is imaginary at the wavevectors that were calculated, the interpolation makes 0.6% of the modes between them imaginary, down to 28i cm⁻¹. Calculated directly at q = (0, 0, 1/6), where it gave 28i, the lowest mode is 20 cm⁻¹. At its other dips, calculated directly, the lowest mode is 32 cm⁻¹ at q = (1/2, 1/2, −1/4) and 30 cm⁻¹ at q = (0, 2/3, 1/6).", "The zone's boundary is listed only where a wave doubles the cell. The softest mode there has 62% of its kinetic energy on Ag and 38% on F.", "The sums over the modes don't count as values, since they need every mode to be real, which is in doubt. With every imaginary mode, which is 0.6% of all, taken as a real one of the same size, the sums over the zone give a mean frequency of 223 cm⁻¹, a zero-point energy of 41.4 meV per atom, and at 298 K an entropy of 31.4 and a heat capacity of 22.1 J/(K·mol of atoms). The lowest gap in the spectrum runs from 320 to 352 cm⁻¹.", "The forces are those of its calculated antiferromagnetic order at 0 K.", "The remaining notes are on the crystal's structure and ground state.", "Another structure of this formula, one from Alexandria in space group P2_1/c, lies 19 meV per atom below the crystal.", "Without a U, the gap in r²SCAN of a compound with moments on an open d shell can be several times too narrow."]}, "run_times": {"this_property": ["Our DFT code, r²SCAN single point, 137 runs (spin-polarised): from 14 s (12 atoms, 288 k-points) to 3.6 min (72 atoms, 60 k-points) on 16 vCPUs (AMD EPYC), summing to 2.1 h.", "Our DFT code, PBEsol+U single point, 8 runs (12 atoms, spin-polarised): from 8 s (36 k-points, light settings) to 20 s (60 k-points) on 4 vCPUs (AMD EPYC), summing to 1.8 min.", "Our DFT code, PBEsol+U single point (12 atoms, 288 k-points, spin-polarised): 18 s on 16 vCPUs (AMD EPYC).", "Our DFT code, PBEsol+U search for the lowest filling of the orbitals, 2 runs (12 atoms, 18 k-points, spin-polarised, light settings): 6 to 11 s each on 4 vCPUs (AMD EPYC).", "Our DFT code, PBEsol+U relaxation, 2 runs (12 atoms, spin-polarised): 22 s (216 k-points, 2 steps) and 33 s (120 k-points, 9 steps) on 16 vCPUs (AMD EPYC).", "Our DFT code, PBEsol+U single point with band energies, 2 runs (12 atoms, 216 k-points, spin-polarised): 13 s (bands at 31 k-points) and 29 s (bands at 373 k-points) on 16 vCPUs (AMD EPYC).", "phonopy, phonon spectrum and thermal properties from given force constants (6 atoms): 2 s on 4 vCPUs (AMD EPYC).", "phonopy, phonon density of states from given force constants (6 atoms): 2 s on 4 vCPUs (AMD EPYC).", "phonopy, phonon dispersion from given force constants (6 atoms): 2 s on 4 vCPUs (AMD EPYC).", "Together these used 35 vCPU-hours."]}}